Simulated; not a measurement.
{"material": "amorphous Si₀.₈Al₀.₂N₁.₂₇ on GaN", "family": "amorphous insulators on GaN and silicon carbide", "design": {"channel": "GaN", "host": "Si", "guest": "Al", "share": 0.2, "nitrogen": 1}, "what": "band alignment of amorphous Si₀.₈Al₀.₂N₁.₂₇ on GaN(0001)", "method": "The line-up is the mean of 10 stacks in r²SCAN, and the insulator's edges are the median of 5 vibrating cells in dielectric-dependent PBE0. All were quenched with the learned potential PET-MAD. The channel's edges are HSE06's, with spin–orbit coupling. The code is our DFT code, but for the channel's lattice and spin–orbit shift and the permittivity, which are VASP's. The interfaces are abrupt, with no interlayer. A stack has a gap if r²SCAN gives it over 0.3 eV at its one k-point. The others are averaged in, and the barriers are unsound if they are the majority. The optical permittivity is from r²SCAN in VASP.", "check_against_measurements": {"summary": "Barriers for holes were compared with 18 photoemission values from three groups, mostly of simple oxides on GaN. A change of insulator within one group's values was 0.63 eV off, against 1.03 eV for predicting no change, but among the metal oxides alone it was hardly better than predicting no change. Barriers for electrons failed the same check (1.6 eV off, no better than no change), and oxynitrides, the interface's own dipole and the other properties are unchecked.", "properties": {"barrier for holes": {"bar": "missed, with an error in a change of 0.63 eV, where 0.5 was allowed and predicting no change gives 1.03", "least_change_taken_as_resolved": "0.65 eV"}}, "failed": {"barrier for electrons": "an error in a change of 1.63 eV, against a bar of 0.50 and 1.60 for predicting no change"}}, "known_limit": "Against 12 measured cases on GaN and SiC, ten of this method's conduction edges were within about 0.8 eV, as often high as low. MgO's was about 3 eV too low, and that of an oxide of Al and Ti 1.5 eV too high. So a change in the barrier for electrons between insulators was no better than predicting none.", "caveats": ["By our own rule, a cell is partly crystallised if its cations' strongest Bragg peak is over half a perfect crystal's. Glassy ones have 0.15 to 0.4 of it, and some lie between.", "The hybrid's gaps of these glasses can miss those of real films by about 2 eV either way. Silica's is 9.9 eV against a measured 8.9 (Afanas'ev and Stesmans, 2000), and MgO's barriers on GaN are 2.3 eV for holes and 0.1 for electrons, against a measured 1.2 and 2.8 (Supardan and colleagues, 2019)."], "against_photoemission": "This very pair wasn't compared. In the check's Si₃N₄ on GaN, the barrier for holes is 0.53 eV above one group's measured value. This design may miss by another amount.", "percent_of_stacks_with_a_gap": 60.0, "channel_gap_ev": 3.154, "values": {"electron_barrier_ev": 1.712, "hole_barrier_ev": 0.038, "insulator_gap_ev": 4.904, "density_g_cm3": 2.763, "optical_permittivity": 3.829}, "standard_errors_of_sampling": {"electron_barrier_ev": 0.213, "hole_barrier_ev": 0.178, "insulator_gap_ev": 0.134, "density_g_cm3": 0.032, "optical_permittivity": 0.053}, "partly_crystallised_but_counted_with_the_rest": {"stacks": "0 of 10", "cells_of_the_glass": "0 of 5"}, "definitions": "The barrier for holes is the channel's valence edge less the insulator's, and that for electrons is the insulator's conduction edge less the channel's. By our own rule, the glass's valence edge passes over one filled level for every 20 anions, which in oxides usually puts it 0.2 to 0.7 eV under the highest, and with nitrogen can put it further. Its conduction edge passes over up to as many empty levels that are spread over fewer than ten atoms.", "run_times": ["r²SCAN and HSE06 on the channel's crystal in our DFT code (4 atoms): 11 s on 16 vCPUs (Intel Xeon).", "melt, quench and vibrations of the glass with PET-MAD, 6 runs (136 atoms): 3,605 to 3,691 s each on 4 vCPUs (AMD EPYC).", "r²SCAN relaxation of the glass in our DFT code, 5 runs (136 atoms): 85 to 642 s each on 16 vCPUs (AMD EPYC, Intel Xeon).", "levels of the glass in our DFT code, once with HSE06 and twice with dielectric-dependent PBE0, 5 runs (136 atoms): 170 to 253 s each on 16 vCPUs (AMD EPYC).", "r²SCAN relaxation of the glass in our DFT code, with no result: 170 s on 16 vCPUs (AMD EPYC).", "melt and quench of the insulator on the channel with PET-MAD, 10 runs (319 atoms): 1,586 to 2,080 s each on 16 vCPUs (AMD EPYC).", "r²SCAN relaxation of the stack in our DFT code, 10 runs (409 atoms): 298 to 858 s each on 16 vCPUs (Intel Xeon)."]}